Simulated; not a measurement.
{"formula": "LiGaAs2O7", "space_group": "C2", "property": "lattice thermal conductivity", "of": {"temperature_K": 300}, "method": {"name": "the phonons' Boltzmann equation with three-phonon, four-phonon and isotope scattering, and wave-like tunnelling between branches, on forces from r²SCAN", "program": "The DFT code, phono3py 4.13 and FourPhonon 1.3, with our own scripts for the force constants", "known_error": "In our tests near 300 K, some in PBEsol, crystals that were too anharmonic for this method or had imaginary modes came out at 0.3 to 4 times the measured value."}, "notes": ["The crystal is taken as perfectly ordered, and any mixing of its elements on one kind of site, as in a solid solution, would usually lower the conductivity, and greatly if their masses differ widely.", "An element's sites are numbered in the order in which the structure lists them.", "Wavevectors q are in the reciprocal axes of the conventional cell.", "The remaining notes are on the crystal's structure and ground state.", "The gap in r²SCAN is typically 20 to 30% too narrow, by our tests."], "caution": "Some of these results are doubtful; see the notes after them.", "values": {"conductivity_W_per_m_K": null}, "structure": {"cell": {"a": 6.654, "b": 8.191, "c": 4.703, "beta": 104.17}, "sites": [["Li", "2a", 0, 0, 0], ["Ga", "2a", 0, 0.3752, 0], ["As", "4c", 0.2151, 0.7152, 0.4065], ["O", "2b", 0, 0.8014, 0.5], ["O", "4c", 0.1067, 0.1946, 0.2736], ["O", "4c", 0.1631, 0.5308, 0.2633], ["O", "4c", 0.25, 0.3578, 0.8336]], "relaxed_in": "r²SCAN", "starting_structure": "a calculated one from the Materials Project"}, "ground_state": {"method": "r²SCAN", "program": "dft", "energy_above_hull_meV_per_atom": 0, "magnetic_order": "none"}, "notes_on_the_results": {"notes": ["The conductivity isn't settled, since the calculation gives its phonons a mean width of 8.5% of their frequencies, which is too wide for the method, whose limit is 8%. That width may be the method's error, since the crystal has stiff bonds, with phonons up to 1012 cm⁻¹, and where such bonds swing, as in a molecular ion, this method can overstate four-phonon scattering. Without four-phonon scattering, whose calculated rates are unsure once they are so high, the mean width would be 5.4%. The fitted force constants give no imaginary phonon.", "The solution itself came to 1.75 W/(m K), as a mean over directions. That and the figures below may be far off, and count as no values. In our tests, crystals that were too anharmonic mostly came out at 0.4 to 0.9 times their measured conductivities, but CuI at 4 times. The force constants were fitted to the forces in 142 randomly displaced supercells, with Born charges found by perturbation theory with r²SCAN.", "By direction, the solution came to 1.88 W/(m K) along a, 1.43 along b and 2.07 along c, and its principal values are 1.43, 1.65 and 2.18. The lowest lies along b.", "The heat capacity is 2.63 MJ/(m³ K). In displacements as large as classical thermal motion's, the cubic forces are 15% of the harmonic ones. The strongest bonds set that figure, which says little of a loosely held atom. Over all the modes, most of which carry little heat, the phonons' widths are on average 8.5% of their frequencies, and would be 5.4% without four-phonon scattering. Four-phonon collisions make 36% of the scattering of those that carry the heat.", "Half of the heat is carried by phonons below 99 cm⁻¹, and nine tenths below 273, in a spectrum that reaches 1012 and whose widest gap runs from 593 to 777. Half is carried by free paths of over 2.4 nm, in modes that hold 3.1% of the heat capacity. Half is carried by phonons that are faster than 2.5 km/s, and half by those that live longer than 0.98 ps. These medians follow whichever modes still carry the heat, so more scattering can raise them.", "By frequency, in steps of 50 cm⁻¹ from zero, the shares of the heat are 21, 30, 23, 10, 5, 4 and 3%, with 5% above 350. By branch, counted from the lowest at each wavevector, the first 6 carry 9, 34, 10, 14, 5 and 5%, and the other 27 together 24%.", "These are the 8 modes with the largest shares of the heat on this mesh of 770 wavevectors, each with its number of equivalent wavevectors, its frequency, speed and lifetime, and their joint share: branch 2 at q = (0, 1/5, 1/11), ×4, 38 cm⁻¹, 3.4 km/s, 16 ps, 4.6%; branch 2 at q = (1/7, 0, −1/11), ×2, 28 cm⁻¹, 3.1 km/s, 18 ps, 2.3%; branch 2 at q = (0, 0, 1/11), ×2, 28 cm⁻¹, 3.8 km/s, 13 ps, 2.2%; branch 2 at q = (0, 1/5, 0), ×2, 27 cm⁻¹, 3.4 km/s, 11 ps, 2.0%; branch 2 at q = (1/7, 1/5, −1/11), ×4, 42 cm⁻¹, 3.4 km/s, 6.1 ps, 1.7%; branch 4 at q = (1/7, 1/5, 0), ×4, 67 cm⁻¹, 5.5 km/s, 2.1 ps, 1.6%; branch 2 at q = (1/7, 1/5, 0), ×4, 37 cm⁻¹, 3.4 km/s, 3.2 ps, 0.9%; branch 2 at q = (1/7, 1/5, −2/11), ×4, 55 cm⁻¹, 3.4 km/s, 4.0 ps, 0.9%. The modes nearest Γ also stand for the longer waves that the mesh misses, so their shares, and those of the lowest frequencies, depend on the mesh. The four-phonon rates are sampled at random, so the lifetime and share of a mode that is scattered mostly that way can be far off.", "It would be 78% higher without four-phonon scattering, the same with one isotope of each element, and 1% lower by relaxation times, which treat every collision as resisting the flow. The rise without four-phonon scattering is more than those collisions' share suggests, partly since it rests on modes with little other scattering, which are sampled coarsely. Tunnelling between modes gives 36% of it, or 0.62 W/(m K), which is left out of the shares of the heat above. Our own correction for the longest sound waves, which phono3py's mesh samples poorly, gives 5% of the conductivity. In grains of 100 nm, whose walls scatter every phonon, it is 1.66 W/(m K), or 95% as much. That includes 0.62 W/(m K) of tunnelling, which was calculated again with the walls' scattering added to the modes' widths. Of the heat in those grains, tunnelling aside, half is carried below 104 cm⁻¹ and nine tenths below 282, and the lowest three branches carry 49%. With tunnelling, the conductivity within such a grain is 1.82 W/(m K) along a, 1.34 along b and 1.94 along c. Tunnelling isn't calculated again for the mean values without four-phonon scattering and with one isotope of each element, but is held at 0.62 W/(m K).", "By the fitted force constants, the lowest optical mode at Γ is 31 cm⁻¹, with 51% of its kinetic energy on O (27% on O3) and 42% on Li; and the lowest mode of the waves that double the cell, at q = (1/2, 1/2, 1/2), is 46 cm⁻¹, with 58% of its kinetic energy on O (36% on O3 and 13% on O1), 23% on As and 11% on Li. Under 40 cm⁻¹ the fit can be off by tens of cm⁻¹, and can hide a weak instability. A mode can be low because its atoms are heavy, so these shares needn't show which atom is held most loosely.", "At 300 K its phonons are strongly damped. Heat then also shifts their frequencies, which is left out, and can change the value by a third or more. The widths and the four-phonon share may be too high, and the conductivity too low, since the crystal has stiff bonds, with phonons up to 1012 cm⁻¹, and where such bonds swing, as in a molecular ion, this method can overstate four-phonon scattering.", "A separate calculation of its harmonic spectrum, by frozen waves, found no imaginary mode at its own wavevectors."]}, "run_times": {"this_property": ["Drawing of randomly displaced supercells: 2 s on 4 vCPUs (AMD EPYC).", "r²SCAN single point, 40 runs: from 7 s to 13 s (both of those: 55 atoms, 9 k-points) on 16 vCPUs (AMD EPYC), summing to 6.7 min.", "r²SCAN single point, 106 runs: from 9 s (44 atoms, 4 k-points) to 27 s (44 atoms, 12 k-points) on 4 vCPUs (AMD EPYC), summing to 30 min.", "r²SCAN DFPT permittivity and Born charges with their ground state (11 atoms, 80 k-points, further k-points of its own for the field's response): 12 s on 16 vCPUs (AMD EPYC).", "phono3py and FourPhonon, phonon Boltzmann transport with three-phonon scattering and randomly sampled four-phonon processes, after a fit of force constants to given forces (11 atoms, 770 three-phonon q-points): 7.3 min on 16 vCPUs (AMD EPYC).", "Together these used 5.8 vCPU-hours."]}}